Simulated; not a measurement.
{"fragment": "CH2CHCH", "formula": "C3H4", "face": "CoSi₂(111)", "about": "Part of a network of reactions for the thermal atomic layer deposition of CoSi2 on itself. The slab was cut from the crystal at rev-vdW-DF2's lattice (a = 5.349 Å), and is 10.7 Å thick, with its lowest 50% of atoms held and Si outermost. In rev-vdW-DF2 it had the lowest surface energy of 18 endings of 9 low-index faces that aren't polar, each in its smallest cell, at chemical potentials midway between those of the film's equilibria with its two neighbouring solids. In rev-vdW-DF2's tests of this slab with Cl, CO and an adatom, a finer k-mesh than the energies' moved an energy of adsorption by up to 0.02 eV (1.6%), a wider cell (where the site was the same) by 0.01 eV (1.2%), and more held layers by 0.09 eV (7.5%), where the percentages are of those energies' mean size.", "method": "Plane-wave PAW DFT. rev-vdW-DF2 made the structures and vibrations, from starts that learned potentials proposed, and r²SCAN+rVV10, optB88-vdW and RPBE are single points on those structures. optB88-vdW is close kin to rev-vdW-DF2, so their agreement shows little, and RPBE has no dispersion, so it binds large fragments too weakly. A star marks what is adsorbed. Each fragment is alone in its cell on a clean face, where a film that grows is crowded and rough. Energies are electronic, with no zero-point energy unless they say so. The slab is Co36Si72, with its lowest 54 atoms held, in a cell of 1.12 nm² by 27.5 Å, with a dipole correction. Its k-mesh is 2×2 shifted for structures and 3×3 shifted for energies, which are extrapolated from a Gaussian smearing of 0.2 eV. Each energy had a search for lower electronic states. rev-vdW-DF2's also tested for a magnet, and the other methods have spin only where it found one. Free molecules and solids were relaxed in rev-vdW-DF2 too, in cells and meshes of their own, and each method has one cutoff for them and the slab. Atoms count as bonded within 1.22 times the sum of their covalent radii plus 0.1 Å, and hollows of different stacking aren't told apart. Wavenumbers are with the slab held still, so by the reduced mass the stretch of a bond to one of its atoms is too low, by up to about half where that atom is much the lighter.", "search": "The learned potential PET-MAD relaxed 112 starts, which were made by docking it at random sites. It then tried 64 changes to the lowest. Another learned potential relaxed 144 more starts. DFT relaxed 4 of the proposed structures.", "known_errors": ["Against 9 binding energies of H, O and small molecules on Ru, Rh and Ir, derived from measurements, the mean absolute error was 0.33 eV (29% of the mean size) in rev-vdW-DF2, 0.49 (43%) in r²SCAN+rVV10, 0.33 (29%) in optB88-vdW and 0.29 (25%) in RPBE. In rev-vdW-DF2, all of them were too strong. RPBE's error is mostly that of NH₃ and two alkanes, which it binds too weakly or not at all. In rev-vdW-DF2, 7 differences between them of over 0.2 eV (0.61 on average) were 25% off, and 100% had the right sign. So rev-vdW-DF2 missed our pass mark (0.2 eV and 25%, with differences under 50% off and 85% right in sign). Trends between faces are barely tested. No measured case had a halogen, a precursor or a large ligand, or was on Mo or a compound.", "A random 75 early fragments were searched again, about three times as hard and from another seed. In rev-vdW-DF2 that found a state over 0.1 eV lower (3% of a mean formation energy) in 6 of them, by at most 0.8 eV. The larger ones among them had had about 50 to 65 starts on PET-MAD, where later ones have 112."], "first_starts_that_became_something_else_on_PET-MAD": {"cyclo[CH2CHCH]*": 1}, "formation_energy_eV": {"reaction": "3 CH4(g) → CH2CHCH* + 4 H2(g)", "rev-vdW-DF2": 2.75, "r²SCAN+rVV10": 2.87, "optB88-vdW": 2.79, "RPBE": 3.79, "range": "1.04 eV, 34% of their mean size (0.12 eV without RPBE)", "signs": "agree"}, "in_rev-vdW-DF2": {"bonded": "C to 1 Co and 1 Si; C to 1 Co; C to 1 Si", "bonds_to_the_slab_Å": {"C1–Si(s)": [1.86], "C1–Co(s)": [2.1], "C3–Co(s)": [2.28], "C5–Si(s)": [1.92]}, "own_bonds_Å": {"C1–H2": 1.1, "C1–C3": 1.4, "C3–H4": 1.1, "C3–C5": 1.49, "C5–H6": 1.1, "C5–H7": 1.1}, "bader_charge_e": -1.33, "bader_charges_e": {"C1": -0.81, "H2": 0.04, "C3": -0.09, "H4": 0.03, "C5": -0.58, "H6": 0.04, "H7": 0.04}, "work_function_eV": {"clean": 5.15, "with_it": 4.68}, "d_band_centre_of_the_bonded_atoms_when_clean_eV": -1.26, "largest_move_of_a_slab_atom_Å": 0.22, "poses_and_their_eV_above_it_on_the_structures_mesh": [["C to 1 Co and 1 Si; C to 1 Co; C to 1 Si", 0.0], ["C to 1 Co and 1 Si (×2); C to 1 Si", 0.21], ["C to 1 Si (×2)", 0.43]], "structure_Å": "C1 0.00 0.00 1.35; H2 -0.56 0.90 1.63; C3 1.34 0.01 1.75; H4 1.69 0.93 2.22; C5 2.31 -1.12 1.85; H6 1.83 -2.10 2.00; H7 3.09 -0.96 2.60; Co(s) 0.99 0.25 -0.49; Si(s) -0.97 -1.01 0.13; Si(s) 2.95 -1.01 0.04"}, "run_times": ["a search for a fragment's poses with the learned potential PET-MAD (115 atoms): 1,091 s on 16 vCPUs (AMD EPYC).", "relaxations with a learned potential, and not DFT (115 atoms): 17 s on one shared H100.", "rev-vdW-DF2 relaxation of a slab, 5 runs (108 to 115 atoms): 32 to 231 s each on 16 vCPUs (AMD EPYC).", "rev-vdW-DF2 single point on a slab, with a search for lower electronic states, 3 runs (108 to 115 atoms): 19 to 408 s each on 16 vCPUs (AMD EPYC).", "r²SCAN+rVV10 single point on a slab, with a search for lower electronic states, 2 runs (108 to 115 atoms): 115 to 243 s each on 16 vCPUs (AMD EPYC).", "optB88-vdW single point on a slab, with a search for lower electronic states, 2 runs (108 to 115 atoms): 45 to 85 s each on 16 vCPUs (AMD EPYC).", "RPBE single point on a slab, with a search for lower electronic states, 2 runs (108 to 115 atoms): 34 to 69 s each on 16 vCPUs (AMD EPYC).", "rev-vdW-DF2 force constants of an adsorbate by finite differences in the DFT code, 2 runs (115 atoms): 427 to 602 s each on 16 vCPUs (AMD EPYC)."]}